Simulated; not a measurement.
{"material": "amorphous Si₇₂La₂₈ oxide", "family": "silicate glasses and oxynitrides", "design": {"base": "Si", "second": "La", "second_percent": 28, "third": null, "third_percent": 0, "fourth": null, "fourth_percent": 0, "nitrogen": 0}, "nominal_atomic_percent": {"La": 9.79, "O": 65.03, "Si": 25.17}, "method": "One cell of this glass, which learned potentials quenched from the melt and DFT then relaxed. One cell's values scatter about the glass's. Springs kept the hot anions from pairing. So fast a quench leaves more disorder than a real glass has, and the composition may really crystallise or unmix. VASP then calculated the cells in r²SCAN+rVV10 at one k-point, without spin. A cell counts as relaxed if no force is over 0.15 eV/Å. A learned potential proposes how the ions follow a strain or a field, and directions in which it slides are pinned. That can leave one cell's modulus a fifth too high. The moduli are Voigt's averages, an upper bound. Neighbours are counted within 1.32 times the cation's usual distance to its three nearest anions, and their means are over the cations. The mean bond length averages each kind of bond's median. The formation energy is from the elements' crystals and molecules, whose runs had their own cutoff and k-meshes, with no correction. The electrons' responses are plain r²SCAN's. The spectrum is of independent electrons on a finer mesh, with the empty bands raised by HSE06's shift. Tauc's line is fitted where α is 30,000 to 200,000 per cm, and no gap is given where it ends well below the cells' lowest transitions. The index is at 633 nm, from ε∞ in a finite field, with that spectrum's dispersion.", "check_against_measurements": {"summary": "Against measurements on dense films and bulk glasses of oxides and oxynitrides, this method's mean error, and its root-mean-square error in a change, were: density 1% low and 5% (45 cases); Young's modulus 18% low and 21% (29 cases); index 1% high and 3% (34 cases); dielectric constant κ 3% low and 37% (76 cases); Tauc gap 13% low and 23% (31 cases, and 1 with no value). Over amorphous materials of all sorts, they were 1% high and 2% for 50 bond lengths, and 1% high and 13% for 53 coordination numbers. No formation energy or thermal conductivity was compared.", "properties": {"density": {"bar": "met", "least_change_taken_as_resolved": "12%"}, "Young's modulus": {"bar": "missed, with an error in a change of 21% (23% among films), against a bar of 11% and 64% for predicting no change", "least_change_taken_as_resolved": "26%"}, "refractive index": {"bar": "missed, with an error in a change of 4.1% among films, against a bar of 3.5% and 19% for predicting no change", "least_change_taken_as_resolved": "7%"}, "dielectric constant κ": {"bar": "missed, with an error in a change of 37% (45% among films), against a bar of 15% and 90% for predicting no change", "least_change_taken_as_resolved": "57%"}, "Tauc gap": {"bar": "missed, with an error in a change of 23%, against a bar of 9% and 39% for predicting no change", "least_change_taken_as_resolved": "26%"}, "mean bond length": {"bar": "missed, with an error in a change of 2.7% among films, against a bar of 2% and 22% for predicting no change", "least_change_taken_as_resolved": "4%"}, "mean coordination number": {"bar": "missed, with an error in a change of 13% (15% among films), against a bar of 10% and 69% for predicting no change", "least_change_taken_as_resolved": "17%"}}}, "atoms_in_the_cell": {"La": 10, "O": 65, "Si": 25}, "density_g_per_cm3": 3.621, "youngs_modulus_gpa": 62.446, "mean_coordination": 4.914, "mean_bond_length_angstrom": 1.99, "formation_energy_ev_per_atom": -3.228, "static_dielectric_constant": 10.004, "refractive_index": 1.664, "tauc_gap_ev": 6.813, "bulk_modulus_gpa": 43.859, "shear_modulus_gpa": 24.727, "electronic_dielectric_constant": 2.73, "hse06_gap_between_levels_at_gamma_ev": 6.242, "failures": [], "structure_from_the_learned_potential": {"cubic_cell_side_angstrom": 11.288, "positions_angstrom": {"La": [[5.709, 7.376, 1.606], [4.327, 10.479, 10.816], [8.872, 0.572, 10.194], [10.719, 5.024, 3.798], [5.8, 2.981, 11.211], [2.578, 3.947, 5.503], [1.063, 0.816, 8.391], [9.303, 10.988, 6.094], [3.881, 5.452, 8.979], [11.125, 5.481, 9.283]], "O": [[1.43, 8.098, 6.736], [2.579, 9.168, 4.644], [6.037, 6.454, 8.054], [1.333, 6.038, 4.978], [1.664, 10.702, 6.74], [1.744, 5.6, 7.569], [1.408, 3.959, 3.212], [9.019, 0.093, 1.148], [6.885, 2.687, 2.425], [7.047, 7.191, 10.196], [5.895, 6.846, 5.371], [8.745, 5.275, 10.285], [11.193, 1.358, 10.583], [9.893, 8.916, 2.906], [6.402, 9.302, 0.105], [8.785, 4.395, 1.605], [6.245, 5.024, 1.65], [10.466, 10.538, 8.591], [8.608, 1.319, 3.531], [8.555, 6.957, 5.457], [10.696, 6.36, 6.718], [3.123, 4.839, 1.399], [1.635, 2.72, 0.845], [6.335, 4.663, 9.695], [10.723, 0.047, 3.332], [4.877, 10.018, 4.828], [9.344, 8.639, 7.326], [1.167, 9.486, 2.445], [5.587, 0.848, 3.252], [5.837, 10.684, 7.247], [8.662, 9.317, 9.836], [6.713, 2.618, 4.972], [7.161, 7.776, 3.296], [4.241, 8.93, 2.464], [8.527, 7.931, 0.842], [7.908, 4.66, 3.937], [7.204, 9.101, 5.674], [10.421, 6.488, 2.171], [4.334, 5.122, 6.595], [6.951, 4.691, 6.458], [10.683, 3.426, 8.181], [1.884, 5.55, 10.447], [0.064, 9.527, 4.979], [8.542, 6.212, 8.104], [2.734, 2.498, 7.418], [11.056, 8.518, 0.567], [8.176, 2.748, 10.933], [10.844, 7.775, 9.244], [7.119, 0.206, 5.034], [3.387, 0.662, 9.164], [1.962, 7.264, 1.265], [9.154, 3.465, 5.858], [7.975, 0.791, 7.799], [4.119, 6.65, 11.114], [10.55, 2.135, 1.839], [6.292, 0.57, 9.76], [5.357, 1.899, 7.73], [2.229, 9.606, 11.245], [4.467, 1.04, 0.891], [3.232, 11.273, 3.118], [3.554, 2.612, 2.762], [0.355, 3.602, 5.671], [4.035, 3.193, 9.626], [10.664, 1.368, 6.611], [10.662, 3.849, 11.221]], "Si": [[6.388, 0.688, 8.127], [6.153, 10.36, 5.68], [1.053, 6.556, 6.465], [11.172, 9.785, 3.365], [1.519, 9.435, 5.818], [5.786, 5.798, 6.592], [2.71, 6.112, 0.426], [9.018, 4.067, 0.025], [7.672, 3.828, 5.349], [7.195, 7.68, 4.854], [3.725, 9.806, 3.695], [9.234, 7.052, 6.919], [1.344, 8.756, 0.973], [9.983, 9.019, 8.836], [10.531, 2.988, 6.654], [7.33, 5.88, 9.259], [0.087, 2.435, 0.458], [7.385, 4.228, 2.431], [7.689, 8.502, 10.861], [9.664, 0.86, 2.373], [2.388, 3.536, 2.036], [3.894, 2.051, 8.464], [4.202, 1.117, 2.484], [9.956, 7.902, 1.614], [6.971, 1.512, 3.784]]}}, "structure_relaxed_by_dft": {"cubic_cell_side_angstrom": 11.281, "positions_angstrom": {"La": [[5.712, 7.402, 1.592], [4.316, 10.487, 10.817], [8.884, 0.565, 10.178], [10.698, 5.069, 3.824], [5.802, 2.976, 11.212], [2.569, 3.926, 5.467], [1.062, 0.821, 8.37], [9.304, 10.973, 6.058], [3.863, 5.439, 8.976], [11.119, 5.464, 9.281]], "O": [[1.443, 8.102, 6.752], [2.584, 9.133, 4.632], [6.016, 6.451, 8.054], [1.359, 6.044, 4.989], [1.706, 10.711, 6.715], [1.748, 5.604, 7.597], [1.372, 3.988, 3.193], [9.007, 0.07, 1.141], [6.825, 2.706, 2.437], [7.054, 7.196, 10.176], [5.902, 6.843, 5.367], [8.74, 5.269, 10.287], [11.21, 1.34, 10.573], [9.898, 8.86, 2.925], [6.393, 9.315, 0.075], [8.768, 4.357, 1.613], [6.238, 5.058, 1.663], [10.48, 10.535, 8.579], [8.583, 1.358, 3.502], [8.571, 6.931, 5.446], [10.704, 6.354, 6.711], [3.132, 4.847, 1.404], [1.651, 2.72, 0.842], [6.325, 4.664, 9.706], [10.646, 0.016, 3.377], [4.871, 10.008, 4.833], [9.344, 8.634, 7.306], [1.161, 9.516, 2.445], [5.562, 0.848, 3.27], [5.864, 10.662, 7.239], [8.658, 9.319, 9.806], [6.695, 2.608, 4.992], [7.184, 7.72, 3.274], [4.238, 8.981, 2.436], [8.518, 7.957, 0.829], [7.896, 4.652, 3.952], [7.223, 9.089, 5.636], [10.386, 6.447, 2.117], [4.314, 5.121, 6.575], [6.942, 4.691, 6.47], [10.696, 3.399, 8.182], [1.871, 5.554, 10.46], [0.075, 9.505, 4.989], [8.537, 6.203, 8.097], [2.741, 2.511, 7.398], [11.054, 8.528, 0.573], [8.183, 2.731, 10.918], [10.839, 7.768, 9.234], [7.127, 0.198, 5.01], [3.386, 0.66, 9.141], [1.959, 7.264, 1.3], [9.138, 3.456, 5.877], [7.988, 0.797, 7.787], [4.109, 6.67, 11.105], [10.57, 2.092, 1.839], [6.296, 0.575, 9.754], [5.365, 1.89, 7.711], [2.239, 9.591, 11.242], [4.432, 1.061, 0.916], [3.199, 0.019, 3.172], [3.532, 2.637, 2.8], [0.344, 3.612, 5.66], [4.04, 3.182, 9.618], [10.666, 1.358, 6.581], [10.661, 3.832, 11.222]], "Si": [[6.401, 0.684, 8.116], [6.162, 10.342, 5.664], [1.072, 6.558, 6.479], [11.156, 9.763, 3.377], [1.537, 9.426, 5.816], [5.771, 5.795, 6.588], [2.706, 6.124, 0.438], [9.018, 4.056, 0.032], [7.66, 3.819, 5.365], [7.213, 7.656, 4.835], [3.715, 9.816, 3.696], [9.24, 7.04, 6.915], [1.346, 8.759, 0.987], [9.984, 9.015, 8.816], [10.523, 2.979, 6.647], [7.327, 5.875, 9.256], [0.102, 2.419, 0.46], [7.366, 4.239, 2.442], [7.685, 8.512, 10.836], [9.64, 0.848, 2.37], [2.376, 3.554, 2.04], [3.901, 2.051, 8.445], [4.174, 1.136, 2.512], [9.945, 7.886, 1.6], [6.948, 1.518, 3.786]]}}, "run_times": ["melt and quench on the learned potential PET-MAD-S 1.6 (with VASP's single points, to correct its pressure), 6 runs (100 to 103 atoms): 3,291 to 8,904 s each on 4 vCPUs (AMD EPYC, Intel Xeon).", "r²SCAN+rVV10 relaxation in VASP, 6 runs (100 to 103 atoms): 484 to 1,153 s each on 16 vCPUs (AMD EPYC, Intel Xeon).", "r²SCAN response to a field in VASP, 4 runs (100 to 103 atoms): 1,217 to 2,822 s each on 16 vCPUs (AMD EPYC, Intel Xeon).", "r²SCAN+rVV10 force constants in VASP, 4 runs (100 to 103 atoms): 872 to 1,051 s each on 16 vCPUs (AMD EPYC).", "r²SCAN+rVV10 elastic constants in VASP, 6 runs (100 to 103 atoms): 887 to 1,798 s each on 16 vCPUs (AMD EPYC, Intel Xeon).", "HSE06 levels in VASP, 4 runs (100 to 103 atoms): 203 to 337 s each on 16 vCPUs (AMD EPYC, Intel Xeon).", "r²SCAN optical spectrum in VASP, 4 runs (100 to 103 atoms): 664 to 954 s each on 16 vCPUs (AMD EPYC, Intel Xeon).", "r²SCAN response to a field in VASP (again, by damped steps, as the Born charges had missed their sum rule), 3 runs (100 to 103 atoms): 1,877 to 2,993 s each on 16 vCPUs (AMD EPYC)."]}